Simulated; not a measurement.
{"formula": "Ba3MgGa", "space_group": "Cmcm", "property": "orbital make-up of the electronic states", "method": {"name": "r²SCAN+rVV10, with Löwdin's projections of the states", "program": "our DFT code", "known_error": "In our tests on 61 crystals, our DFT code and VASP agreed within 0.05 eV on a centre and 1 point on a share nine times in ten, but another choice of orbitals often changes a share by 10 to 60% of itself, and typically moves a centre by 0.1 eV, or by 0.3 for an early metal's d and 0.7 for a metal's p."}, "notes": ["Our DFT code projects the states on free atoms' orbitals, made orthogonal by Löwdin's method, and our own script averages over energy, so counts and shares are approximate.", "A shell's centre is the mean energy of the middle 80% of its filled states, over all its element's atoms, and its marks are the means around their 10% and 90% points. Its count includes its share of the bonds, so a formally empty shell has one too.", "Energies are from the Fermi level, and states are counted down to −17 eV. A shell may have gaps between its marks, so its centre is a mean and needn't be a level. Weight in a distant band can pull a mark far out, and the centre too.", "Densities of states are of both spins, and are converged to about 5%, except beside narrow peaks and in dips. Those at the Fermi level are averaged over about 0.1 eV, so beside a steep edge they take in its tail.", "The rest of the states lies in shells that aren't named, such as most elements' outer s, or in no orbital, as between the atoms. Most metals' empty p shells aren't projected on, so their neighbours' counts and shares take in part of that weight.", "The empty d shell of Ba is projected on for the shares, and not for the counts.", "The d shell of Ba is wide enough to take in part of the neighbours' states, so its weight at the Fermi level can be too high.", "These states are calculated without spin–orbit coupling, which would split Ba 5p."], "structure": {"cell": {"a": 5.946, "b": 23.476, "c": 5.95}, "sites": [["Ba", "4c", 0, 0.0773, 0.25], ["Ba", "4c", 0, 0.2495, 0.25], ["Ba", "4c", 0, 0.4213, 0.25], ["Mg", "4c", 0, 0.663, 0.25], ["Ga", "4c", 0, 0.8404, 0.25]], "relaxed_in": "r²SCAN+rVV10", "starting_structure": "a calculated one from the Alexandria database"}, "values": {"filled_shells": {"Ba 5p": {"electrons_per_atom": 6.0, "centre_eV": -14.24, "lower_mark_eV": -14.6, "upper_mark_eV": -13.9}, "Ga 4s": {"electrons_per_atom": 1.7, "centre_eV": -5.44, "lower_mark_eV": -5.7, "upper_mark_eV": -4.2}, "Ga 4p": {"electrons_per_atom": 3.3, "centre_eV": -0.83, "lower_mark_eV": -3.3, "upper_mark_eV": -0.2}}, "states_at_the_fermi_level_per_eV_per_atom": 0.62, "mean_states_per_eV_per_atom_in_ranges_from_the_fermi_level": {"−1.5 to 0 eV": 0.88, "−0.3 to 0 eV": 0.71, "0 to 0.3 eV": 0.61, "0 to 1.5 eV": 0.98}, "shares_at_the_fermi_level_percent": {"Ba 5d": 59, "Ga 4p": 23, "Ga 4s": 1, "the rest": 18}, "states_at_the_fermi_level_per_eV_per_atom_of_its_element": {"Ba 5d": 0.61, "Ga 4s": 0.021, "Ga 4p": 0.7}}, "ground_state": {"method": "r²SCAN+rVV10", "program": "our DFT code", "energy_above_hull_meV_per_atom": 62, "magnetic_order": "none"}, "notes_on_the_results": {"notes": ["Within 1.5 eV of the Fermi level the density of states, per eV and atom and averaged over about 0.1 eV, is highest (1.68) at +1.20 eV. It stays above half of that from +0.98 to +1.43 eV. Within 1.5 eV of the Fermi level it is lowest (0.30) at the lower end of that range."]}, "run_times": {"this_property": ["Our DFT code, r²SCAN+rVV10 single point with density of states, 2 runs (10 atoms, 6×6×6 k-mesh, 1,584-point k-mesh for the density of states): 65 to 68 s each on 16 vCPUs (AMD EPYC).", "Of these, the runs added for the analysis of the shells (methods run: r²SCAN+rVV10) used 17 vCPU-minutes.", "Of these, the runs added for the analysis of the Fermi level (methods run: r²SCAN+rVV10) used 18 vCPU-minutes.", "A calculation may also rest on runs that weren't added for it."]}}